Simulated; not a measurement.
{"material": "amorphous Sn₅₇Si₂₉W₁₄ oxide", "nominal_atomic_percent": {"O": 68.15, "Si": 9.24, "Sn": 18.15, "W": 4.46}, "how_its_cells_were_made": "The learned potential PET-MAD-S 1.6 cooled 6 melts of about 100 atoms (starting temperature 3700 to 4400 K) at 82 to 96 K/ps, with its pressure corrected to DFT's, to 45% of their starting temperature, and then to 300 K in a few ps. VASP, in r²SCAN+rVV10 without spin, then relaxed each glass's atoms and volume at 0 K. Springs kept the hot anions from pairing. So fast a quench leaves more disorder than a real glass has, and the composition may really crystallise or unmix.", "cell": "Number 5 of 6. One cell's values scatter about the glass's.", "atoms_in_the_cell": {"O": 66, "Si": 9, "Sn": 18, "W": 4}, "structure": {"method": "A learned potential's quench, last relaxed in r²SCAN+rVV10 by our DFT code.", "cubic_cell_side_angstrom": 11.117, "positions_angstrom": {"O": [[10.09, 5.08, 6.54], [8.39, 10.59, 7.37], [10.57, 1.59, 2.89], [8.99, 0.16, 4.94], [4.55, 7.03, 4.62], [9.01, 2.51, 0.88], [1.34, 6.14, 2.32], [10.13, 4.63, 9.12], [8.49, 8.69, 5.47], [8.68, 9.25, 2.76], [1.64, 8.5, 0.69], [7.07, 2.76, 9.24], [2.95, 3.47, 1.16], [5.3, 2.27, 1.64], [5.82, 2.08, 4.2], [0.47, 1.65, 5.35], [9.32, 10.88, 0.87], [10.62, 7.0, 4.03], [2.71, 9.05, 6.2], [7.73, 7.23, 1.88], [4.43, 8.72, 1.71], [7.64, 1.11, 2.98], [5.2, 5.51, 8.57], [3.69, 1.66, 10.18], [3.67, 6.9, 7.11], [10.72, 9.75, 6.42], [7.37, 8.91, 10.31], [6.84, 1.83, 6.58], [9.17, 3.2, 4.44], [2.17, 4.34, 9.67], [0.31, 3.75, 0.99], [7.62, 5.56, 10.96], [2.5, 11.11, 4.82], [0.2, 10.41, 3.43], [4.02, 2.79, 7.69], [4.69, 7.92, 9.5], [2.9, 10.95, 1.41], [9.18, 1.01, 9.69], [6.26, 0.34, 8.93], [2.1, 0.7, 7.54], [7.74, 6.23, 4.9], [1.13, 1.7, 10.21], [0.85, 6.42, 10.42], [4.99, 10.62, 11.09], [7.83, 5.11, 7.84], [0.33, 8.94, 9.56], [4.61, 0.6, 6.07], [8.96, 5.1, 2.24], [2.41, 8.25, 3.81], [6.19, 7.77, 7.43], [10.15, 7.91, 0.53], [5.32, 10.97, 2.59], [5.33, 3.77, 10.67], [4.16, 10.11, 8.15], [9.18, 7.51, 8.02], [6.31, 5.02, 2.17], [5.6, 4.21, 5.89], [3.31, 3.01, 5.0], [1.02, 6.9, 7.47], [1.12, 3.59, 7.35], [7.12, 0.89, 0.35], [0.21, 4.35, 3.9], [9.29, 2.78, 7.27], [1.84, 5.98, 4.96], [1.94, 1.76, 2.69], [3.54, 5.95, 1.03]], "Si": [[4.91, 7.02, 8.16], [9.29, 4.36, 7.78], [4.37, 10.29, 1.43], [8.7, 1.15, 0.1], [5.99, 1.31, 2.74], [7.64, 5.62, 1.45], [0.45, 7.98, 10.87], [0.67, 5.92, 3.79], [9.15, 10.08, 6.08]], "Sn": [[1.72, 4.97, 0.53], [7.96, 1.25, 8.17], [7.78, 1.94, 4.9], [10.03, 3.43, 2.31], [8.73, 7.45, 3.72], [2.82, 7.64, 1.97], [9.44, 11.09, 2.9], [7.83, 6.98, 6.71], [5.68, 9.62, 9.51], [8.49, 8.88, 0.73], [2.32, 2.43, 8.74], [4.74, 4.25, 1.36], [0.8, 5.27, 8.54], [10.85, 3.43, 5.71], [6.66, 4.68, 9.49], [5.65, 1.68, 10.42], [10.9, 8.37, 7.79], [2.33, 1.58, 0.65]], "W": [[3.06, 7.36, 5.36], [4.71, 2.74, 5.97], [1.18, 0.75, 3.93], [3.29, 10.75, 6.74]]}}, "density": {"method": "The volume that VASP's r²SCAN+rVV10 gave after the learned potential's quench.", "known_error": "It was 4% from the measured density (root mean square) in 45 oxide glasses and dense films.", "g_per_cm3": 5.05}, "thermal_conductivity": {"method": "Calculated by the harmonic theory of Allen and Feldman, in r²SCAN+rVV10 without spin, by our plane-wave PAW DFT code. That relaxed the cell's atoms again at its volume, to 0.003 eV/Å, and found its force constants by perturbation theory, at 500 eV and Γ. They were interpolated to 4×4×4 wavevectors, with the long-ranged forces of the Born charges. A mode's diffusivity sums its couplings to the others by the heat flux, and we gave that sum's delta function a Gaussian's standard deviation of 1.2 meV, which is four spacings of the lower half of the modes. The modes have Bose–Einstein statistics, and the structure is frozen at every temperature. Anharmonicity, the long free paths of sound waves, any electrons' heat and a film's interfaces are left out.", "known_error": "It usually reads low, and it failed its check on films. For about 55 bulk oxide glasses at room temperature, it gave a median 0.8 of the measured value, and 0.65 to 1.1 for eight in ten. About a quarter of those were measured as diffusivities, which we multiplied by our own heat capacities. For 19 oxide and nitride films the median was 0.8 too, but that range was 0.5 to 1.6, and it predicted the changes between one laboratory's films no better than assuming none. In–Zn and In–Ga–Zn oxides read 0.45 to 0.75, and no oxide of Hf or Zr could be checked. Other temperatures are nearly unchecked, and the cold values can be much lower still, as Si₃N₄'s was at 100 K.", "at_300_k_w_per_m_k": 0.524, "along_x_y_and_z_at_300_k_w_per_m_k": [0.501, 0.488, 0.584], "by_temperature_w_per_m_k": {"100 K": 0.319, "150 K": 0.404, "200 K": 0.458, "250 K": 0.496, "300 K": 0.524, "400 K": 0.562, "500 K": 0.585, "600 K": 0.6}}, "dielectric_response": {"method": "Perturbation theory in r²SCAN+rVV10 by our DFT code, on a shifted 2×2×2 mesh, with the ions' part from the harmonic modes at Γ. One soft mode can dominate that part in a cell.", "known_error": "These weren't themselves checked against measurements. In 356 oxide cells both constants were a median 2% above those of a method in VASP, whose static constant erred by about 25% against measured oxides. That one was 1.6 to 1.8 times too high for five of nine films with much La or Zr, and only 0.4 to 0.6 of the four highest measured constants, those of Nb₂O₅, SrTa₂O₆, LaLuO₃ and a bismuth borate.", "electronic_dielectric_constant": 3.34, "static_dielectric_constant": 9.42, "mean_born_charges_e": {"O": -1.85, "Si": 3.36, "Sn": 3.96, "W": 5.19}}, "run_times": ["r²SCAN+rVV10 relaxation, perturbation theory with a field and Allen–Feldman sums in our DFT code (97 atoms): 715 s on 16 vCPUs (AMD EPYC)."]}